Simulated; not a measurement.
{"formula": "Ag6AuBi", "space_group": "P-6m2", "property": "optical response and colour of a metal", "method": {"name": "r²SCAN", "program": "dft", "known_error": "In our tests on 21 metals, its reflectance near 633 nm missed the measured one by 4 percentage points in the median, but by 19 to 28 in copper, TiN and AuAl₂, and in an earlier test by 38 in VN."}, "notes": ["The spectrum is that of independent particles, without local fields or spin–orbit coupling. The free electrons' damping isn't calculated, but taken as 0.1 eV. The transitions between bands are smeared by 0.1 eV, and their lifetimes, which would smooth peaks and dips, are left out.", "A reflectance is a flat surface's at normal incidence, and the colour is that of its mirror reflection in daylight. They and ε are means over polarisations. The film is free-standing and has that mean ε, and the sunlight is AM1.5G. The sphere is far smaller than the wavelength, and a value for a range is a mean over photon energy. The dip is the lowest clear local minimum from 390 to 750 nm, and its place is only rough.", "r²SCAN puts the filled d bands of Ag too high, so any transitions from them begin too low, in a true metal by some tenths of an eV.", "The lowest plasmon is taken as the first energy at which ε₁ rises through zero with an ε₂ under 2, or under 5 if that zero is sharp."], "structure": {"cell": {"a": 6.001, "c": 4.834}, "sites": [["Ag", "3j", 0.5081, 0.4919, 0], ["Ag", "3k", 0.8347, 0.1653, 0.5], ["Au", "1a", 0, 0, 0], ["Bi", "1d", "1/3", "2/3", 0.5]], "relaxed_in": "r²SCAN", "starting_structure": "a calculated one from the Alexandria database"}, "values": {"unscreened_plasma_energy_of_free_electrons_eV": 5.32, "least_unscreened_plasma_energy_over_polarisations_eV": 5.09, "polarisation_of_plasmon_and_onset": "along c", "lowest_plasmon_eV": null, "interband_onset_eV": null, "reflectance_percent": {"450 nm": 69, "550 nm": 65, "633 nm": 77, "650 nm": 77}, "permittivity_at_633_nm": {"ε1": -18, "ε2": 14}, "dip_in_reflectance": {"wavelength_nm": 540, "reflectance_percent": 65}, "interband_ε2": {"0.5 eV": 98, "0.75 eV": 95, "1 eV": 40, "1.25 eV": 37, "1.5 eV": 31, "2 eV": 13, "3 eV": 6.6, "5 eV": 4.1}, "plasmonic_quality_−ε1/ε2_at_633_nm": 1.3, "colour_CIELAB": {"L*": 86, "a*": 6, "b*": 0, "C*": 6}, "sunlight_absorbed_by_an_opaque_piece_percent": 26, "daylight_through_a_10_nm_film_percent": 28, "width_of_hyperbolic_range_eV": 0.0, "absorption_of_a_small_sphere_in_water_um2_per_um3": {"400 to 700 nm": 18, "700 to 1350 nm": 3.1}, "mean_interband_ε2_from_800_to_2500_nm": 60}, "ground_state": {"method": "r²SCAN", "program": "dft", "energy_above_hull_meV_per_atom": 66, "magnetic_order": "none"}, "notes_on_the_results": {"notes": ["The free electrons' plasma energy is 5.32 eV (5.1 across c and 5.7 along c). The plasmon is given for light polarised along c, where the crystal conducts best. That polarisation's ε₁ first rises through zero at 6.83 eV, but with an ε₂ of 2.4 that is too damped to count as a plasmon. With such a loss a zero counts only if its width is under a fifth of its energy, and this one's width is 2.59 eV. That polarisation has no plasmon up to 22 eV.", "Up to 8 eV, the mean ε₂ of the transitions between bands has a local peak of 117 at 0.6 eV. For light polarised along c, the ε₂ of the transitions between bands is already over 1 at 0.3 eV, the lowest energy that is looked at, so no onset is given.", "At 633 nm, depending on the polarisation, it reflects 78% across c and 74% along c, a contrast of 5 points by the unrounded values.", "The absorption of a small sphere of it in water has no strong, clear peak between 0.5 and 5 eV, but rises to 111 μm² per μm³ by 5 eV. The sphere's plasmon needs ε₁ near −3.5 and a small ε₂.", "From 6.83 eV to 7.40 eV, ε₁ is negative for one polarisation and positive for another. But to count as hyperbolic it has to be larger in size than ε₂ in both, and no such range is 0.05 eV wide. Within that stretch it comes nearest at 7.04 eV, where ε is −0.28 + 2.7i across c and 0.35 + 2.6i along c."]}, "run_times": {"this_property": ["r²SCAN single point with independent-particle optics (8 atoms, 441 k-points, 120 bands, k·p interpolation between the k-points): 51 s on 4 vCPUs (Intel Xeon)."]}}